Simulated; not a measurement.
{"formula": "LaAl3", "space_group": "P6_3/mmc", "property": "an error bar on a formation energy", "method": {"name": "BEEF-vdW's ensemble, starting from the crystal as relaxed in r²SCAN", "program": "VASP 6.6.1", "settings": {"compare": "elements"}, "run_in": "BEEF-vdW", "as_run": ["Energies in BEEF-vdW, by VASP. Each spread is one standard deviation over its ensemble of functionals, with the structures and densities held.", "The crystal was relaxed again in BEEF-vdW, and its volume fell by 0.3%."], "by_quantity": ["formation energy: BEEF-vdW, with its ensemble's spread"], "in_general": "The crystal, its elements and competing phases are relaxed in BEEF-vdW, which has an ensemble of variants (Wellendorff et al., 2012). All variants are GGAs with the same dispersion, so their spread misses shared errors. Of our 124 nonmagnetic compounds, 65% had a measured enthalpy within one spread. BEEF-vdW's formation enthalpies averaged 0.18 eV per atom too shallow for insulators, 0.12 for carbides, nitrides and borides, and about right for intermetallics. VASP gives the energies, their parts, forces and stresses, and ASE makes the ensemble's members from the parts. Our own scripts step the structures to their minima, take differences between phases, and work out the members' spread and shares."}, "notes": ["Energies in BEEF-vdW, by VASP. Each spread is one standard deviation over its ensemble of functionals, with the structures and densities held.", "It wasn't set against any competing phase."], "values": {"formation_energy_in_BEEF-vdW_in_eV_per_atom": -0.445, "spread_of_the_formation_energy_over_BEEF-vdW's_ensemble_in_eV_per_atom": 0.067}, "structure": {"cell": {"a": 6.732, "c": 4.57}, "sites": [["La", "2c", "1/3", "2/3", 0.25], ["Al", "6h", 0.8638, 0.7276, 0.25]], "relaxed_in": "r²SCAN", "starting_structure": "a calculated one from the Materials Project"}, "notes_on_the_results": {"notes": ["The crystal was relaxed again in BEEF-vdW, and its volume fell by 0.3%.", "Formation energy: −0.445 eV per atom, with a spread of 0.067, from double hcp La (space group P6_3/mmc) and fcc Al (space group Fm-3m)."], "on_the_method": {"uncertainty_of_the_calculation": {"formation energy": "0.07 eV per atom"}}}, "run_times": {"this_calculation": ["VASP, BEEF-vdW single point, 2 runs (8 atoms): 18 s (36 k-points, light settings) and 28 s (324 k-points) on 16 vCPUs (AMD EPYC).", "The learned potential PET-OMat, finite-difference Hessian to precondition DFT's relaxation, 2 runs (8 atoms): 10 to 11 s each on 4 vCPUs.", "VASP, BEEF-vdW relaxation, 2 runs (8 atoms, 5 steps): 1.9 min (175 k-points) and 2.7 min (324 k-points) on 16 vCPUs (AMD EPYC).", "VASP, BEEF-vdW single point with its error ensemble, 3 runs: from 16 s (1 atom, 19×19×19 k-mesh) to 2.0 min (4 atoms, 980 k-points) on 16 vCPUs, summing to 2.8 min.", "Together these used 2.2 vCPU-hours."]}}